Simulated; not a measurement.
{"defect": "interstitial O", "place": "1.8 Å from the electrode's outer plane at interface 2", "stack": "amorphous SiO₂ between TiN(001) electrodes with 1.7 more O per nm²", "series": ["Interstitial O, in a stack of amorphous SiO₂ between TiN(001) electrodes with 1.7 more O per nm², by its depth", "Interstitial O at the interface, for amorphous SiO₂ between electrodes, by the electrode", "Interstitials at interface 2, in a stack of amorphous SiO₂ between TiN(001) electrodes with 1.7 more O per nm², by the element"], "model": "The clean cell has 266 atoms and an area of 116 Å², with sides of 10.8 and 10.8 Å. It repeats the electrode and the oxide with no vacuum, so it's a shorted capacitor with two interfaces, whose outer planes of metal are 20.8 Å apart. The electrode is 5 atomic planes of rock-salt TiN(001). It has r²SCAN's lattice. The oxide has 2 O atoms beyond its formula for each interface. The learned potential PET-MAD melted the oxide and cooled it over 19 ps to its bulk's density, with springs that kept the electrode whole, the silica fully bonded and the layers from mixing. r²SCAN took the lowest of 2 such stacks, tried 14 local disturbances on it (none of the last round lowered it by over 0.06 eV), and relaxed its atoms and period. It is one model, and a real interface has many structures. A barrier comes from a straight line through the oxide's inner potentials, extended towards the metal, though in a glass they can bend. ", "method": "Plane-wave PAW DFT, with waves that fade out about a cutoff of 510 eV and end at 561, a shifted 2×2×1 k-mesh and 0.2 eV of Gaussian smearing, extrapolated to none. The meta-GGA r²SCAN relaxed all the atoms. The screened hybrid HSE06, the meta-GGA LAK and the GGA PBEsol are single points on its structures. Each functional's last run had a search for lower electronic states, and a free spin unless a note says otherwise. A hybrid gives the oxide the widest gap of these, and is the least suited to the metal. The learned potential PET-MAD tried it in 14 voids of this region, and relaxed 29 more starts around the best. r²SCAN relaxed 3 of the resulting forms. Before r²SCAN's lowest form was chosen, another learned potential relaxed 64 distortions of the best so far, which gave no new form to try. The lattice is the clean stack's. Every formation energy includes r²SCAN's step to a 4×4×1 mesh, which is +0.00 eV. The oxide's band edges are its bulk's in the same functional, lined up by the potential at its inner atoms. A glass's lie in the tails of its bands. The cell is neutral, so any charge on the defect comes from the electrodes, whose Fermi level sets it. Every value is for this cell's 8.6 × 10¹³ defects per cm², with no correction to a lone defect. Inside the oxide that density favours smaller charges, lowers a positive defect's levels and raises a negative one's. No value has vibrations or temperature.", "known_errors": "Against 10 measured barriers for electrons, in stacks with stoichiometric interfaces, HSE06 was 1.34 eV off on average (42% of their size), mostly too low. That failed our check, as it did no better between like cases than predicting no change. Against 8 measured barriers for electrons, in stacks with oxidised interfaces, HSE06 was 0.80 eV off on average (25% of their size), mostly too low. That failed our check, as it did no better between like cases than predicting no change. A defect's shift of the barrier had the measured sign in 9 of 9 cases in HSE06, as a median over sites, though 7 of those medians were under 0.1 eV. No formation energy or size of a shift was checked. Where this model's barriers differ from a real gate's, a defect inside the oxide can take another charge there, and its energy differs by about its charge times that. In r²SCAN, doubling the cell's area (at one k-point) lowered the formation energies of charged defects inside the oxide by 0.07 to 0.21 eV in HfO₂ (four cases, averaging 3.5% of their mean size) and by 0.4 to 0.5 eV in SiO₂ (three, 23%). It moved two in amorphous Al₂O₃ by −0.1 and +0.7 eV, the second of which had rebuilt the small cell's glass, and two at an interface by up to 0.06 eV. A harder search, from other random starts, agreed within 0.02 eV in 22 of 23 sampled cases, and lowered one O vacancy in a glass by 1.4 eV (23%). Both used only PET-MAD. Further starts from another learned potential lowered 5 of 50 cases by over 0.1 eV, by a median of 0.4 eV (19%) and up to 4.8, and the method says whether this case had those. No search annealed, so a lower form can still be missed, above all in a glass.", "conventions": "A formation energy exchanges atoms with O₂ molecules. Edges and peaks count from the Fermi level, and the near atoms' places from the defect, with z rising through the oxide from interface 1 to 2. The barrier runs from the Fermi level to the oxide's conduction edge. The bands' shift fades towards a far electrode because the two are shorted. The barrier's shift follows that of the bands back to the nearer interface, and a positive one raises the electrode's effective work function. A peak is one in the density of Kohn–Sham states on the oxide's atoms near the defect, between −5 and +2.8 eV, and isn't a charge transition level. An orbital of both spins that lay wholly on those atoms would count as two states.", "formation_energy_eV": {"HSE06": -4.24, "LAK": -4.32, "r²SCAN": -4.3, "PBEsol": -3.86}, "electron_barrier_of_the_clean_interface_eV": {"HSE06": 2.77, "LAK": 2.3, "r²SCAN": 2.58, "PBEsol": 2.3}, "shift_of_that_barrier_eV": {"HSE06": 0.13, "LAK": 0.14, "r²SCAN": 0.13, "PBEsol": 0.12}, "agreement_of_the_functionals": {"formation_energy": "the same sign in all, with a spread of 0.46 eV, or 11% of its mean size", "shift_of_the_barrier": "the same sign in all, with a spread of 0.02 eV, or 15% of its mean size"}, "relaxed_structure": {"r²SCAN": {"bonds_angstrom": {"O267": {"Si192": 1.58, "Ti20": 1.84}}, "new_bonds_between_host_atoms_angstrom": {"N9–Ti43": 2.04}, "broken_bonds_angstrom": {"N9–Si192": 3.23}, "largest_move_of_a_host_atom_angstrom": {"within 5 Å": 1.19, "beyond": 1.08}, "near_atoms_angstrom": {"O267": [0.0, 0.0, 0.0], "Si192": [0.71, 1.06, -0.94], "Ti20": [0.03, -0.34, 1.81], "O222": [1.96, 0.31, -1.57], "O133": [-0.26, 1.62, -2.1], "N9": [-0.39, 1.75, 2.02], "O229": [1.62, 2.27, -0.18], "O177": [-2.58, 1.08, -0.13], "N8": [2.13, 0.07, 1.97], "N17": [-2.02, -0.78, 1.99], "N16": [0.48, -2.41, 1.95], "O132": [-1.46, -2.88, -0.04], "Ti21": [-2.47, 1.31, 1.77], "Ti13": [1.72, 2.15, 1.99], "Ti24": [-1.54, -2.81, 1.83], "Ti19": [2.51, -1.99, 2.06], "Si223": [2.69, -0.53, -2.68]}}}, "electrons": {"HSE06": {"oxide_edges_nearest_the_defect_in_the_clean_stack_eV": {"valence": -4.7, "conduction": 2.77}, "those_edges_as_the_layer_of_defects_shifts_them_eV": {"valence": -4.6, "conduction": 2.87}, "peaks_that_it_adds_in_that_gap": [{"eV": -4.1, "state": "filled", "states_on_the_near_atoms": 0.7, "mostly_on": ["O267"]}], "bader_electrons_gained_by_the_electrode": -1.28, "bader_charges": {"O267": -1.45, "Si192": 3.33, "Ti20": 2.11}, "their_changes_from_the_clean_stack": {"Si192": 0.07, "Ti20": 0.18}, "spin_on_the_near_atoms_muB": 0.0, "shift_of_the_oxide's_bands_eV_by_distance_from_that_interface": {"4 Å": 0.08, "7 Å": 0.06, "10 Å": 0.06, "13 Å": 0.05, "17 Å": -0.01}}, "LAK": {"oxide_edges_nearest_the_defect_in_the_clean_stack_eV": {"valence": -3.92, "conduction": 2.3}, "those_edges_as_the_layer_of_defects_shifts_them_eV": {"valence": -3.82, "conduction": 2.4}, "peaks_that_it_adds_in_that_gap": [{"eV": -3.39, "state": "filled", "states_on_the_near_atoms": 0.9, "mostly_on": ["O267"]}], "bader_electrons_gained_by_the_electrode": -1.31, "bader_charges": {"O267": -1.46, "Si192": 3.38, "Ti20": 2.11}, "their_changes_from_the_clean_stack": {"Si192": 0.06, "Ti20": 0.17}, "spin_on_the_near_atoms_muB": 0.0, "shift_of_the_oxide's_bands_eV_by_distance_from_that_interface": {"4 Å": 0.08, "7 Å": 0.06, "10 Å": 0.06, "13 Å": 0.06, "17 Å": -0.01}}, "r²SCAN": {"oxide_edges_nearest_the_defect_in_the_clean_stack_eV": {"valence": -3.78, "conduction": 2.58}, "those_edges_as_the_layer_of_defects_shifts_them_eV": {"valence": -3.69, "conduction": 2.67}, "peaks_that_it_adds_in_that_gap": [{"eV": -3.22, "state": "filled", "states_on_the_near_atoms": 1.0, "mostly_on": ["O267"]}], "bader_electrons_gained_by_the_electrode": -1.29, "bader_charges": {"O267": -1.43, "Si192": 3.35, "Ti20": 2.05}, "their_changes_from_the_clean_stack": {"Si192": 0.07, "Ti20": 0.17}, "spin_on_the_near_atoms_muB": 0.0, "shift_of_the_oxide's_bands_eV_by_distance_from_that_interface": {"4 Å": 0.08, "7 Å": 0.06, "10 Å": 0.06, "13 Å": 0.06, "17 Å": -0.01}}, "PBEsol": {"oxide_edges_nearest_the_defect_in_the_clean_stack_eV": {"valence": -3.33, "conduction": 2.3}, "those_edges_as_the_layer_of_defects_shifts_them_eV": {"valence": -3.24, "conduction": 2.39}, "peaks_that_it_adds_in_that_gap": [{"eV": -2.88, "state": "filled", "states_on_the_near_atoms": 0.9, "mostly_on": ["O267"]}], "bader_electrons_gained_by_the_electrode": -1.22, "bader_charges": {"O267": -1.38, "Si192": 3.26, "Ti20": 1.94}, "their_changes_from_the_clean_stack": {"Si192": 0.08, "Ti20": 0.16}, "spin_on_the_near_atoms_muB": 0.0, "shift_of_the_oxide's_bands_eV_by_distance_from_that_interface": {"4 Å": 0.07, "7 Å": 0.05, "10 Å": 0.05, "13 Å": 0.05, "17 Å": -0.01}}}, "run_times": ["survey of an interstitial's places with the learned potential PET-MAD (267 atoms): 196 s on 16 vCPUs (AMD EPYC).", "search of the defect's forms with the learned potential PET-MAD (267 atoms): 541 s on 16 vCPUs (AMD EPYC).", "relaxation with r²SCAN, 5 runs (266 to 267 atoms): 79 to 985 s each on 16 vCPUs (AMD EPYC, Intel Xeon).", "single point with r²SCAN, 4 runs (266 to 267 atoms): 369 to 1,705 s each on 16 vCPUs (AMD EPYC, Intel Xeon).", "relaxations with a learned potential, and not DFT (267 atoms): 12 s on one shared H100.", "single point with HSE06, 2 runs (266 to 267 atoms): 215 to 231 s each on one H200.", "single point with LAK, 2 runs (266 to 267 atoms): 733 to 1,414 s each on 16 vCPUs (AMD EPYC).", "single point with PBEsol, 2 runs (266 to 267 atoms): 420 to 815 s each on 16 vCPUs (AMD EPYC)."]}